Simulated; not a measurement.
{"formula": "C14H10", "space_group": "P2_1", "property": "orbital make-up of the electronic states", "method": {"name": "r²SCAN+rVV10, with Löwdin's projections of the states", "program": "our DFT code", "known_error": "In our tests on 61 crystals, our DFT code and VASP agreed within 0.05 eV on a centre and 1 point on a share nine times in ten, but another choice of orbitals often changes a share by 10 to 60% of itself, and typically moves a centre by 0.1 eV, or by 0.3 for an early metal's d and 0.7 for a metal's p."}, "notes": ["Our DFT code projects the states on free atoms' orbitals, made orthogonal by Löwdin's method, and our own script averages over energy, so counts and shares are approximate.", "A shell's centre is the mean energy of the middle 80% of its filled states, over all its element's atoms, and its marks are the means around their 10% and 90% points. Its count includes its share of the bonds, so a formally empty shell has one too.", "Energies are from the valence-band top, and states are counted down to −12 eV, or −17 for C 2p. A shell may have gaps between its marks, so its centre is a mean and needn't be a level. Weight in a distant band can pull a mark far out, and the centre too.", "The shares of the highest filled and the lowest empty state are means over any states that are degenerate with them. Those within 0.3 eV can differ, since a flatter band nearby can outweigh that state.", "The rest of the states lies in shells that aren't named, such as most elements' outer s, or in no orbital, as between the atoms.", "The remaining notes are on the crystal's structure and ground state.", "In a crystal of molecules, the gap in r²SCAN+rVV10 was typically 35 to 45% narrower than by G₀W₀ in our tests."], "values": {"filled_shells": {"C 2p": {"electrons_per_atom": 3.1, "centre_eV": -5.35, "lower_mark_eV": -11.6, "upper_mark_eV": -1.3}, "H 1s": {"electrons_per_atom": 0.7, "centre_eV": -6.01, "lower_mark_eV": -10.0, "upper_mark_eV": -3.2}}, "shares_within_0.3_eV_of_the_valence_band_top_percent": {"C 2p": 99, "the rest": 1}, "shares_within_0.3_eV_of_the_conduction_band_bottom_percent": {"C 2p": 95, "the rest": 4}, "shares_of_the_highest_filled_state_percent": {"C 2p": 99, "the rest": 1}, "shares_of_the_lowest_empty_state_percent": {"C 2p": 96, "the rest": 4}}, "structure": {"cell": {"a": 8.275, "b": 5.921, "c": 9.253, "beta": 96.74}, "sites": [["C", "2a", 0.0317, -0.009, 0.2318], ["C", "2a", 0.0714, 0.1604, 0.1362], ["C", "2a", 0.0906, 0, 0.3776], ["C", "2a", 0.1671, 0.3393, 0.189], ["C", "2a", 0.19, 0.1792, 0.4346], ["C", "2a", 0.2263, 0.3539, 0.3377], ["C", "2a", 0.2299, 0.0259, 0.6896], ["C", "2a", 0.2548, 0.1941, 0.5867], ["C", "2a", 0.2952, 0.0464, 0.8333], ["C", "2a", 0.322, 0.5425, 0.3916], ["C", "2a", 0.3484, 0.3869, 0.6353], ["C", "2a", 0.3795, 0.5594, 0.5346], ["C", "2a", 0.3871, 0.2374, 0.8806], ["C", "2a", 0.4126, 0.4048, 0.7826], ["H", "2a", 0.0267, 0.1505, 0.0214], ["H", "2a", 0.046, 0.3517, 0.8079], ["H", "2a", 0.0591, 0.8656, 0.4483], ["H", "2a", 0.1589, 0.8768, 0.6569], ["H", "2a", 0.199, 0.4726, 0.1169], ["H", "2a", 0.2733, 0.9147, 0.9102], ["H", "2a", 0.3477, 0.673, 0.3154], ["H", "2a", 0.4366, 0.2542, 0.9938], ["H", "2a", 0.451, 0.7044, 0.575], ["H", "2a", 0.4847, 0.553, 0.8161]], "relaxed_in": "r²SCAN+rVV10", "starting_structure": "a measured one from the Crystallography Open Database"}, "ground_state": {"method": "r²SCAN+rVV10", "program": "our DFT code", "energy_above_hull_meV_per_atom": 138, "magnetic_order": "none"}, "notes_on_the_results": {"notes": ["The remaining notes are on the crystal's structure and ground state.", "Its volume ends 7% smaller than in the measured structure from which it began. The calculation leaves out thermal and zero-point expansion."]}, "run_times": {"this_property": ["Our DFT code, r²SCAN+rVV10 single point with density of states (48 atoms, 45 k-points, 420-point k-mesh for the density of states): 2.0 min on 16 vCPUs (AMD EPYC)."]}}